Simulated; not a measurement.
{"material": "MoPt₂Si₃ on CdSe(000-1)", "family": "metallic compounds on III–V and II–VI semiconductors", "design": {"semiconductor": "CdSe", "face": "(000-1)", "contact": "MoPt2Si3"}, "name": "MoPt₂Si₃ on CdSe(000-1)", "semiconductor": "CdSe", "semiconductor_face": "(000-1)", "contact": "MoPt2Si3", "contact_structure": "relaxed from COD 1563776", "contact_space_group": "Pmc2_1", "spin": "none, so any magnetic order is left out", "terminating_element": null, "segregated_element": null, "method": "Periodic cells of alternating semiconductor and contact, each with two interfaces and its own orientation of the contact, which takes the strain. The learned potential PET-MAD chose each cell's endings and arrangement. Our DFT code then relaxed all but the semiconductor's middle in r²SCAN (PAW, 480 eV). A barrier joins r²SCAN's Fermi level to the bulk's HSE06 band edges through the electrostatic potential in that middle, with spin–orbit coupling in the valence edge. It is the named face's, and the interface energy is the mean of that face's and the opposite one's. The interface energy is against the bulk semiconductor and the strained contact, whose strain energy is the learned potential's, at the chemical potentials given, which are in the middle of any range that is left free, and against the pure element for any added atoms. That with no reservoir has each cell at the potentials that favour it least, of those that the two crystals allow. A relaxation has settled once its forces are under 0.12 eV/Å and the next step promises under 0.03 eV, or once they are under 0.35 eV/Å and two steps have gained under 0.03 eV.", "check_against_measurements": {"summary": "This method failed its comparison with measurements on such contacts. Against 47 published barriers of cleanly laid contacts on III–V crystals, nearly all pure metals and two on an antimony-covered face, it was 0.30 eV off (root mean square), and 0.19 eV too low on average. The difference between two contacts on one crystal was 0.22 eV off, which is worse than the 0.17 eV of predicting none, though the difference between two semiconductors under one metal did beat that. These compounds, the ordered alloys and interface energies are unchecked. So these values are this method's, and aren't known to be a real contact's.", "properties": {}}, "notes": ["with one cell, the barrier is that of the arrangement found, and another search could give a different one", "on this polar face the barrier is rough, as the potential's slope in the semiconductor's middle is followed in a straight line to the face", "every interface is clean and at 0 K; the search lets the outer 3 to 4 Å of each crystal mix, which for a reactive metal can take up most or all of the contact, as that may be only 11 Å thick", "the search is short and can miss the lowest arrangement, and the barriers have no image lowering or band bending", "the k-mesh is shifted to leave out the zone's centre, so states at a band's very edge aren't sampled; a negative barrier means that the Fermi level lies in the band, and its size is rough", "VASP supplied the band edges' small steps from the k-mesh to the true extrema, and the spin–orbit shift", "the search could add or remove outer atoms, so the element that meets the contact needn't be the one that usually ends this face", "the comparison with measurements above has no II–VI crystal; in a separate one, electron barriers on ZnS, ZnTe and CdTe were nearly 0.4 eV too low"], "caution": "Some of these results are doubtful; see the notes after them.", "electron_barrier_eV": -0.08, "hole_barrier_eV": 1.49, "hse06_band_gap_eV": 1.41, "interface_energy_J_per_m2": 0.81, "interface_energy_with_no_reservoir_J_per_m2": 2.4, "values_are": "means over the cells", "cells_without_a_result": 0, "barrier_standard_error_eV": 0.14, "barrier_standard_error_is": "from the 0.14 eV by which such a contact's cells usually scatter", "chemical_potentials_against_the_elements_eV": {"Cd": -0.76, "Se": -0.76, "Mo": -1.29, "Pt": -0.65, "Si": -0.43}, "cells": [{"contact_face": "(010)", "contact_strains_percent": [4.5, -4.8], "area_angstrom2": 114.5, "formula": "Cd50Mo12Pt44Se56Si54", "electron_barrier_eV": -0.08, "hole_barrier_eV": 1.49, "interface_energy_J_per_m2": 0.81, "rough_electron_barrier_at_the_opposite_face_eV": 0.23, "depth_of_the_deepest_atom_whose_bonding_differs_from_the_bulks_angstrom": 3.8, "k_mesh": [4, 4, 1], "largest_force_eV_per_angstrom": 0.514, "relaxation_settled": false, "thickest_mixed_layer_angstrom": 0.0, "contact_atoms": 110, "contact_atoms_over_3.6_angstrom_from_the_semiconductors": 84, "structure_from_the_learned_potential": {"lattice_angstrom": [[8.692, 7.528, 0.0], [-10.865, 3.764, 0.0], [0.13, -1.99, 41.87]], "species": ["Si", "Si", "Si", "Si", "Si", "Si", "Si", "Si", "Si", "Si", "Si", "Si", "Pt", "Pt", "Pt", "Pt", "Pt", "Pt", "Pt", "Pt", "Pt", "Pt", "Pt", "Pt", "Si", "Si", "Si", "Si", "Si", "Si", "Cd", "Se", "Se", "Se", "Se", "Se", "Se", "Se", "Cd", "Cd", "Cd", "Cd", "Cd", "Cd", "Cd", "Se", "Se", "Se", "Se", "Se", "Se", "Se", "Cd", "Cd", "Cd", "Cd", "Cd", "Cd", "Cd", "Se", "Se", "Se", "Se", "Se", "Se", "Se", "Cd", "Cd", "Cd", "Cd", "Cd", "Cd", "Cd", "Se", "Se", "Se", "Se", "Se", "Se", "Se", "Cd", "Cd", "Cd", "Cd", "Cd", "Cd", "Cd", "Se", "Se", "Se", "Se", "Se", "Se", "Se", "Cd", "Cd", "Cd", "Cd", "Cd", "Cd", "Cd", "Se", "Se", "Se", "Se", "Se", "Se", "Se", "Cd", "Cd", "Cd", "Cd", "Cd", "Cd", "Cd", "Se", "Se", "Se", "Se", "Se", "Se", "Se", "Cd", "Cd", "Cd", "Cd", "Cd", "Cd", "Cd", "Se", "Se", "Se", "Se", "Se", "Se", "Se", "Pt", "Pt", "Pt", "Si", "Pt", "Pt", "Pt", "Pt", "Pt", "Si", "Si", "Si", "Si", "Si", "Si", "Si", "Si", "Si", "Si", "Si", "Pt", "Pt", "Pt", "Pt", "Pt", "Pt", "Pt", "Pt", "Pt", "Pt", "Pt", "Pt", "Si", "Si", "Si", "Si", "Si", "Si", "Si", "Si", "Si", "Si", "Si", "Si", "Pt", "Pt", "Pt", "Pt", "Pt", "Pt", "Mo", "Mo", "Mo", "Mo", "Mo", "Mo", "Si", "Si", "Si", "Si", "Si", "Si", "Si", "Si", "Si", "Si", "Si", "Si", "Mo", "Mo", "Mo", "Mo", "Mo", "Mo", "Pt", "Pt", "Pt", "Pt", "Pt", "Pt"], "cartesian_positions_angstrom": [[-4.017, 5.835, -16.689], [-2.97, 8.956, -16.67], [-5.165, 2.721, -16.663], [0.344, 0.782, -16.685], [2.485, 7.104, -16.669], [1.374, 3.958, -16.536], [6.502, 7.378, -15.926], [-5.406, 8.047, -15.899], [-1.036, 2.997, -15.869], [1.113, 9.331, -15.903], [0.038, 6.218, -15.785], [-6.543, 4.947, -15.736], [4.347, 6.45, -15.183], [-8.806, 3.863, -15.152], [-3.358, 2.074, -15.102], [-1.214, 8.357, -14.988], [-2.279, 5.324, -15.032], [3.197, 3.363, -14.981], [-0.739, 1.013, -14.499], [-4.929, 6.275, -14.45], [0.285, 4.258, -14.379], [1.564, 7.553, -14.433], [-6.093, 2.923, -14.43], [-3.817, 9.249, -14.243], [3.788, 8.352, -13.756], [-1.664, 10.287, -13.616], [-2.686, 7.16, -13.526], [-2.984, 3.708, -13.467], [3.298, 4.566, -12.953], [5.188, 5.944, -12.909], [-9.089, 5.534, -13.028], [1.396, 5.829, -12.508], [-4.963, 4.353, -12.479], [-1.238, 3.0, -12.136], [4.841, 7.911, -11.72], [-0.845, 10.682, -11.518], [-2.319, 6.76, -11.306], [3.364, 2.941, -11.313], [-2.034, 3.832, -9.651], [-4.253, 7.422, -9.436], [8.579, 7.517, -9.342], [-0.277, 7.567, -9.534], [2.205, 3.866, -9.144], [4.298, 7.569, -9.048], [-6.568, 3.787, -8.873], [-8.792, 5.039, -8.364], [4.502, 5.026, -8.429], [-4.263, 4.927, -8.48], [-2.27, 8.84, -8.337], [-2.17, 1.368, -8.459], [0.01, 5.098, -8.471], [1.99, 8.718, -8.519], [-8.692, 5.018, -5.757], [4.346, 5.018, -5.757], [-4.346, 5.018, -5.757], [-2.173, 8.782, -5.757], [-2.173, 1.255, -5.757], [0.0, 5.018, -5.757], [2.173, 8.782, -5.757], [-6.519, 3.764, -4.877], [-4.346, 7.528, -4.877], [-2.173, 3.764, -4.877], [0.0, 7.528, -4.877], [0.0, 0.0, -4.877], [2.173, 3.764, -4.877], [4.346, 7.528, -4.877], [-6.519, 3.764, -2.212], [-4.346, 7.528, -2.212], [-2.173, 3.764, -2.212], [0.0, 7.528, -2.212], [0.0, 0.0, -2.212], [2.173, 3.764, -2.212], [4.346, 7.528, -2.212], [-8.692, 5.018, -1.332], [4.346, 5.018, -1.332], [-4.346, 5.018, -1.332], [-2.173, 8.782, -1.332], [-2.173, 1.255, -1.332], [0.0, 5.018, -1.332], [2.173, 8.782, -1.332], [-8.692, 5.018, 1.332], [4.346, 5.018, 1.332], [-4.346, 5.018, 1.332], [-2.173, 8.782, 1.332], [-2.173, 1.255, 1.332], [0.0, 5.018, 1.332], [2.173, 8.782, 1.332], [-6.519, 3.764, 2.212], [-4.346, 7.528, 2.212], [-2.173, 3.764, 2.212], [0.0, 7.528, 2.212], [0.0, 0.0, 2.212], [2.173, 3.764, 2.212], [4.346, 7.528, 2.212], [-6.519, 3.764, 4.877], [-4.346, 7.528, 4.877], [-2.173, 3.764, 4.877], [0.0, 7.528, 4.877], [0.0, 0.0, 4.877], [2.173, 3.764, 4.877], [4.346, 7.528, 4.877], [-8.692, 5.018, 5.757], [4.346, 5.018, 5.757], [-4.346, 5.018, 5.757], [-2.173, 8.782, 5.757], [-2.173, 1.255, 5.757], [0.0, 5.018, 5.757], [2.173, 8.782, 5.757], [-8.698, 5.071, 8.426], [4.215, 4.954, 8.393], [-4.338, 4.996, 8.379], [-2.118, 8.806, 8.384], [-2.125, 1.243, 8.382], [0.059, 4.994, 8.422], [2.13, 8.783, 8.402], [-4.361, 7.556, 9.093], [4.35, 7.508, 9.114], [-2.168, 3.762, 9.248], [-6.51, 3.767, 9.288], [8.706, 7.524, 9.347], [-0.005, 7.502, 9.357], [2.152, 3.742, 9.582], [-4.323, 7.744, 11.66], [4.497, 7.451, 11.697], [-2.422, 3.737, 11.855], [-6.541, 3.732, 11.911], [8.611, 7.529, 12.006], [-0.089, 7.553, 12.018], [2.314, 3.696, 12.312], [2.275, 8.645, 12.636], [-4.464, 5.288, 12.706], [-2.244, 1.305, 12.813], [-2.238, 8.762, 12.898], [4.521, 5.129, 12.924], [-8.685, 4.761, 12.935], [-0.392, 5.054, 13.01], [-5.526, 2.57, 14.668], [2.111, 7.026, 14.719], [0.992, 3.927, 14.776], [-3.735, 6.004, 14.91], [-8.281, 3.737, 15.211], [-1.739, 4.671, 15.241], [-2.72, 8.149, 15.291], [-2.745, 1.592, 15.272], [4.838, 6.052, 15.285], [-1.665, 10.25, 15.88], [3.788, 8.171, 15.877], [-3.889, 3.73, 15.891], [2.647, 5.057, 15.931], [1.511, 1.966, 15.931], [-0.811, 0.971, 16.517], [-4.231, 9.248, 16.693], [-5.312, 6.069, 16.718], [-6.543, 3.037, 16.727], [1.09, 7.308, 16.768], [-0.008, 4.294, 16.911], [-7.546, 5.29, 17.512], [-0.045, 9.469, 17.493], [4.302, 4.349, 17.53], [-1.141, 6.574, 17.506], [-2.215, 3.219, 17.584], [5.401, 7.599, 17.598], [2.684, 8.62, 18.106], [-3.846, 7.392, 18.144], [-4.913, 4.13, 18.191], [-2.732, 10.519, 18.256], [0.484, 2.258, 18.196], [1.66, 5.419, 18.28], [-9.045, 3.903, 19.027], [-3.61, 1.947, 19.097], [2.901, 3.23, 19.136], [-2.521, 5.179, 18.981], [4.013, 6.316, 19.07], [-1.471, 8.31, 19.091], [0.966, 9.182, 19.852], [6.428, 7.305, 19.907], [-6.585, 4.774, 19.893], [-1.237, 2.9, 19.864], [-5.523, 7.908, 19.865], [-0.105, 6.058, 19.841], [0.044, 0.808, 20.614], [-5.448, 2.542, 20.568], [1.059, 3.777, 20.599], [-4.304, 5.774, 20.529], [2.225, 7.082, 20.553], [-3.265, 8.877, 20.586], [-8.139, 3.543, 21.502], [-2.709, 1.696, 21.516], [-7.041, 6.702, 21.501], [-1.638, 4.806, 21.463], [4.893, 6.046, 21.5], [-0.53, 7.97, 21.481], [-1.755, 10.148, 21.957], [3.736, 8.228, 22.04], [1.582, 1.942, 22.076], [-3.951, 3.854, 21.928], [2.559, 5.11, 21.918], [-2.8, 6.976, 21.989], [0.935, 9.206, 23.159], [6.456, 7.303, 23.03], [-6.596, 4.776, 23.024], [-1.202, 2.931, 23.126], [-5.568, 7.93, 23.112], [-0.059, 5.997, 22.966], [-5.428, 2.624, 23.564], [0.018, 0.733, 23.59], [-4.344, 5.756, 23.53], [1.1, 3.858, 23.59], [-3.263, 8.878, 23.548], [2.167, 7.013, 23.524], [-8.102, 3.652, 24.492], [-2.717, 1.658, 24.466], [-7.088, 6.641, 24.433], [-1.598, 4.88, 24.457], [4.886, 6.151, 24.399], [-0.583, 7.821, 24.405]]}, "structure_relaxed_in_r2scan": {"lattice_angstrom": [[8.692, 7.528, 0.0], [-10.865, 3.764, 0.0], [0.021, -1.732, 41.913]], "species": ["Si", "Si", "Si", "Si", "Si", "Si", "Si", "Si", "Si", "Si", "Si", "Si", "Pt", "Pt", "Pt", "Pt", "Pt", "Pt", "Pt", "Pt", "Pt", "Pt", "Pt", "Pt", "Si", "Si", "Si", "Si", "Si", "Si", "Cd", "Se", "Se", "Se", "Se", "Se", "Se", "Se", "Cd", "Cd", "Cd", "Cd", "Cd", "Cd", "Cd", "Se", "Se", "Se", "Se", "Se", "Se", "Se", "Cd", "Cd", "Cd", "Cd", "Cd", "Cd", "Cd", "Se", "Se", "Se", "Se", "Se", "Se", "Se", "Cd", "Cd", "Cd", "Cd", "Cd", "Cd", "Cd", "Se", "Se", "Se", "Se", "Se", "Se", "Se", "Cd", "Cd", "Cd", "Cd", "Cd", "Cd", "Cd", "Se", "Se", "Se", "Se", "Se", "Se", "Se", "Cd", "Cd", "Cd", "Cd", "Cd", "Cd", "Cd", "Se", "Se", "Se", "Se", "Se", "Se", "Se", "Cd", "Cd", "Cd", "Cd", "Cd", "Cd", "Cd", "Se", "Se", "Se", "Se", "Se", "Se", "Se", "Cd", "Cd", "Cd", "Cd", "Cd", "Cd", "Cd", "Se", "Se", "Se", "Se", "Se", "Se", "Se", "Pt", "Pt", "Pt", "Si", "Pt", "Pt", "Pt", "Pt", "Pt", "Si", "Si", "Si", "Si", "Si", "Si", "Si", "Si", "Si", "Si", "Si", "Pt", "Pt", "Pt", "Pt", "Pt", "Pt", "Pt", "Pt", "Pt", "Pt", "Pt", "Pt", "Si", "Si", "Si", "Si", "Si", "Si", "Si", "Si", "Si", "Si", "Si", "Si", "Pt", "Pt", "Pt", "Pt", "Pt", "Pt", "Mo", "Mo", "Mo", "Mo", "Mo", "Mo", "Si", "Si", "Si", "Si", "Si", "Si", "Si", "Si", "Si", "Si", "Si", "Si", "Mo", "Mo", "Mo", "Mo", "Mo", "Mo", "Pt", "Pt", "Pt", "Pt", "Pt", "Pt"], "cartesian_positions_angstrom": [[-3.909, 5.668, -16.596], [-2.838, 8.811, -16.603], [-5.03, 2.548, -16.6], [0.433, 0.638, -16.584], [2.591, 6.955, -16.596], [1.514, 3.779, -16.527], [6.641, 7.26, -15.84], [-5.301, 7.898, -15.802], [-0.911, 2.875, -15.784], [1.246, 9.188, -15.821], [0.121, 6.076, -15.73], [-6.438, 4.772, -15.686], [4.49, 6.364, -15.092], [-8.703, 3.667, -15.036], [-3.259, 1.906, -15.0], [-1.113, 8.309, -14.863], [-2.191, 5.1, -14.9], [3.248, 3.115, -14.896], [-0.637, 0.914, -14.377], [-4.873, 6.096, -14.403], [0.478, 4.157, -14.398], [1.624, 7.374, -14.406], [-5.965, 2.808, -14.388], [-3.755, 9.09, -14.192], [3.828, 8.22, -13.659], [-1.622, 10.178, -13.465], [-2.576, 6.989, -13.512], [-2.918, 3.518, -13.328], [3.294, 4.357, -12.892], [5.207, 5.702, -12.863], [-8.92, 5.247, -12.89], [1.444, 5.676, -12.423], [-4.913, 4.218, -12.349], [-1.175, 2.695, -12.052], [4.932, 7.668, -11.673], [-0.705, 10.326, -11.352], [-2.294, 6.578, -11.259], [3.402, 2.772, -11.187], [-1.929, 3.849, -9.624], [-4.242, 7.36, -9.321], [8.6, 7.503, -9.302], [-0.288, 7.77, -9.822], [2.135, 3.835, -9.104], [4.28, 7.548, -9.02], [-6.534, 3.782, -9.054], [-8.766, 4.994, -8.348], [4.467, 4.988, -8.414], [-4.246, 4.863, -8.449], [-2.272, 8.805, -8.324], [-2.172, 1.356, -8.439], [0.033, 5.21, -8.462], [1.985, 8.736, -8.531], [-8.692, 5.018, -5.757], [4.346, 5.018, -5.757], [-4.346, 5.018, -5.757], [-2.173, 8.782, -5.757], [-2.173, 1.255, -5.757], [0.0, 5.018, -5.757], [2.173, 8.782, -5.757], [-6.519, 3.764, -4.877], [-4.346, 7.528, -4.877], [-2.173, 3.764, -4.877], [0.0, 7.528, -4.877], [0.0, 0.0, -4.877], [2.173, 3.764, -4.877], [4.346, 7.528, -4.877], [-6.519, 3.764, -2.212], [-4.346, 7.528, -2.212], [-2.173, 3.764, -2.212], [0.0, 7.528, -2.212], [0.0, 0.0, -2.212], [2.173, 3.764, -2.212], [4.346, 7.528, -2.212], [-8.692, 5.018, -1.332], [4.346, 5.018, -1.332], [-4.346, 5.018, -1.332], [-2.173, 8.782, -1.332], [-2.173, 1.255, -1.332], [0.0, 5.018, -1.332], [2.173, 8.782, -1.332], [-8.692, 5.018, 1.332], [4.346, 5.018, 1.332], [-4.346, 5.018, 1.332], [-2.173, 8.782, 1.332], [-2.173, 1.255, 1.332], [0.0, 5.018, 1.332], [2.173, 8.782, 1.332], [-6.519, 3.764, 2.212], [-4.346, 7.528, 2.212], [-2.173, 3.764, 2.212], [0.0, 7.528, 2.212], [0.0, 0.0, 2.212], [2.173, 3.764, 2.212], [4.346, 7.528, 2.212], [-6.519, 3.764, 4.877], [-4.346, 7.528, 4.877], [-2.173, 3.764, 4.877], [0.0, 7.528, 4.877], [0.0, 0.0, 4.877], [2.173, 3.764, 4.877], [4.346, 7.528, 4.877], [-8.692, 5.018, 5.757], [4.346, 5.018, 5.757], [-4.346, 5.018, 5.757], [-2.173, 8.782, 5.757], [-2.173, 1.255, 5.757], [0.0, 5.018, 5.757], [2.173, 8.782, 5.757], [-8.702, 5.149, 8.432], [4.191, 4.991, 8.411], [-4.331, 5.038, 8.391], [-2.145, 8.844, 8.416], [-2.163, 1.287, 8.393], [0.071, 4.991, 8.441], [2.137, 8.796, 8.408], [-4.39, 7.583, 9.09], [4.341, 7.538, 9.16], [-2.173, 3.798, 9.267], [-6.52, 3.796, 9.224], [8.704, 7.594, 9.274], [-0.006, 7.514, 9.301], [2.155, 3.78, 9.632], [-4.417, 7.694, 11.688], [4.468, 7.562, 11.772], [-2.432, 3.826, 11.896], [-6.544, 3.824, 11.841], [8.608, 7.678, 11.938], [-0.048, 7.572, 11.966], [2.316, 3.725, 12.473], [2.248, 8.746, 12.678], [-4.493, 5.283, 12.818], [-2.232, 1.396, 12.852], [-2.232, 8.872, 12.546], [4.513, 5.218, 12.964], [-8.668, 4.775, 12.953], [-0.451, 5.162, 13.108], [-5.47, 2.703, 14.778], [2.088, 7.209, 14.812], [0.971, 4.081, 14.879], [-3.627, 6.345, 15.022], [-8.306, 3.814, 15.31], [-1.756, 4.887, 15.406], [-3.091, 8.724, 14.917], [-2.729, 1.729, 15.348], [4.9, 6.109, 15.368], [-1.666, 10.274, 15.906], [3.836, 8.269, 15.943], [-3.825, 3.881, 15.956], [2.682, 5.229, 15.975], [1.535, 2.086, 15.998], [-0.825, 1.173, 16.581], [-4.194, 9.311, 16.892], [-5.332, 6.22, 16.793], [-6.544, 3.159, 16.791], [1.093, 7.484, 16.875], [0.015, 4.345, 17.024], [-7.564, 5.384, 17.608], [-0.076, 9.549, 17.586], [4.251, 4.474, 17.649], [-1.12, 6.526, 17.774], [-2.253, 3.331, 17.734], [5.373, 7.66, 17.711], [2.704, 8.766, 18.198], [-3.922, 7.447, 18.327], [-4.929, 4.286, 18.24], [-2.736, 10.721, 18.255], [0.43, 2.35, 18.313], [1.656, 5.577, 18.301], [-9.057, 3.992, 19.131], [-3.613, 2.025, 19.208], [2.911, 3.325, 19.256], [-2.551, 5.227, 19.187], [3.996, 6.396, 19.188], [-1.448, 8.372, 19.202], [0.991, 9.28, 19.963], [6.423, 7.412, 20.0], [-6.604, 4.882, 19.989], [-1.206, 3.002, 20.022], [-5.502, 8.009, 20.023], [-0.094, 6.151, 19.994], [0.024, 0.812, 20.725], [-5.41, 2.703, 20.684], [1.096, 3.958, 20.687], [-4.347, 5.794, 20.702], [2.22, 7.126, 20.669], [-3.213, 9.042, 20.671], [-8.129, 3.655, 21.607], [-2.706, 1.776, 21.632], [-7.052, 6.79, 21.624], [-1.636, 4.917, 21.614], [4.911, 6.157, 21.605], [-0.515, 8.05, 21.606], [-1.702, 10.216, 22.141], [3.712, 8.339, 22.115], [1.534, 2.057, 22.117], [-3.905, 3.922, 22.135], [2.6, 5.206, 22.083], [-2.831, 7.1, 22.055], [0.968, 9.292, 23.211], [6.448, 7.406, 23.18], [-6.605, 4.88, 23.196], [-1.186, 3.021, 23.224], [-5.541, 8.024, 23.18], [-0.071, 6.11, 23.151], [-5.411, 2.714, 23.691], [0.031, 0.82, 23.692], [-4.33, 5.85, 23.664], [1.116, 3.959, 23.694], [-3.26, 8.989, 23.67], [2.171, 7.112, 23.64], [-8.121, 3.676, 24.588], [-2.677, 1.782, 24.587], [-7.048, 6.8, 24.572], [-1.608, 4.935, 24.602], [4.889, 6.202, 24.502], [-0.559, 7.995, 24.522]]}}], "notes_on_the_results": {"notes": ["in cell 1 the two interfaces together are rich in the semiconductor's anions, as the search could choose among a face's endings and add atoms; a real contact with fewer to draw on could have another barrier", "the relaxation of cell 1 stopped before it had settled, so those values aren't a fully relaxed interface's", "at electron barriers under 0.16 eV the Fermi level is inside r²SCAN's own conduction band, whose electrons may hold the barrier up", "the search could add or remove atoms at the chemical potentials given, as if from a reservoir, and the interface energy includes what that gained; had the two crystals been their only source, with pure elements left over, the same cells would give 2.40 J/m², or less if those elements reacted in turn", "the calculated gap is 0.2 to 0.4 eV narrower than the measured one"]}, "run_times": ["structure search with the learned potential PET-MAD (216 atoms): 1,598 s on 16 vCPUs (AMD EPYC).", "r²SCAN relaxation in our DFT code (216 atoms): 1,422 s on 60 vCPUs (AMD EPYC).", "r²SCAN single point in our DFT code (216 atoms): 1,676 s on 60 vCPUs (AMD EPYC)."]}